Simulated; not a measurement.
{"formula": "LiSrMnCl6", "space_group": "C2", "property": "refractive index and optical absorption", "method": {"name": "r²SCAN+U+rVV10 by independent particles, moved to HSE06's gap, without excitons, local fields, phonons or spin–orbit coupling", "program": "dft", "known_error": "We have no test on magnets, and in our tests on 54 other crystals with direct gaps over 1.2 eV, it missed the refractive index measured below the gap by 3% on average."}, "notes": ["The onsets share the error of HSE06's gap. In our tests on 44 magnetic insulators of 3d metals, HSE06 missed the measured gap, mostly an edge of absorption, by 0.7 eV on average, and was usually too wide.", "Coordinates of k are in the reciprocal axes of the conventional cell.", "The remaining notes are on the crystal's structure and ground state.", "In our tests on five chlorides and bromides, the gap in r²SCAN with a U was up to 1.5 eV too narrow.", "r²SCAN+U+rVV10 can choose the wrong magnetic order, or give one to a crystal that really has none.", "With a U, an order of the d orbitals can distort a crystal far more than it really does."], "caution": "Some of these results are doubtful; see the notes after them.", "structure": {"cell": {"a": 6.61, "b": 10.651, "c": 6.204, "beta": 92.86}, "sites": [["Li", "2a", 0, 0, 0], ["Sr", "2b", 0, 0.3171, 0.5], ["Mn", "2a", 0, 0.6537, 0], ["Cl", "4c", 0.129, 0.813, 0.2229], ["Cl", "4c", 0.1707, 0.5045, 0.2128], ["Cl", "4c", 0.1908, 0.1397, 0.2371]], "relaxed_in": "r²SCAN+U+rVV10 (U = 1.7 eV on Mn)", "starting_structure": "a calculated one from the Alexandria database"}, "values": {"refractive_index_at_long_wavelengths": 1.88, "electronic_permittivity": 3.52, "refractive_index_at_589_nm": 1.79, "refractive_index_at_589_nm_by_polarisation": {"at 35° from a": 1.61, "at 37° from c": 1.86, "along b": 1.88}, "birefringence_at_long_wavelengths": 0.224, "birefringence_at_589_nm": 0.275, "abbe_number": null, "onset_of_direct_absorption_at_1_per_μm_eV": 1.85, "onset_above_band_gap_eV": 0.12, "onset_of_direct_absorption_at_10_per_μm_eV": 2.61, "direct_absorption_at_589_nm_per_μm": 3.0, "efficiency_of_an_ideal_solar_cell_0.5_μm_thick_by_direct_absorption_percent": 19.1}, "ground_state": {"method": "r²SCAN+U+rVV10", "program": "dft", "energy_above_hull_meV_per_atom": 49, "magnetic_order": "ferromagnetic", "kind_of_order_is_decided_in_this_method": false}, "notes_on_the_results": {"notes": ["Every transition is moved up by 1.09 eV, which makes the least direct gap 1.83 eV, as in HSE06. The band gap in HSE06 is 1.73 eV, and without phonons nothing is absorbed between the two.", "The transition across r²SCAN+U+rVV10's least direct gap, at a point near k = (0, 0.68, 0.5), is weak: its Kane energy 2|p|²/m is 0.03 eV, as a mean over polarisations. The first transition at that point whose mean Kane energy is 1 eV or more lies 2.84 eV higher.", "The polarisations' onsets lie close together: their spread, from where one reaches 1 per μm to where all do, is 0.05 eV.", "Up to 9 eV, the mean ε₂, smoothed by 0.1 eV, has 7 peaks, of which the lowest in energy and the most prominent are 0.90 at 2.0 eV, 1.4 at 2.7 eV, 2.1 at 4.8 eV and 1.7 at 6.1 eV.", "Light of 589 nm lies above the direct gap, so the index there is the real part of a complex one, which we haven't tested and which can change fast with the wavelength. The mean index doesn't rise from 656 nm to 486, where it is 2.21 and 2.12, so it has no Abbe number.", "Sunlight (AM1.5G) offers 21.6 mA/cm² above the band gap of 1.73 eV, of which a film 500 nm thick on a mirror, with no reflection at its front, absorbs 14.6 by direct transitions. With only the radiative loss of a perfect absorber with that gap, a film's efficiency would be 19.1%. That is as uncertain as the absorption near the edge.", "The shift exceeds the gap that it corrects, so the strength of the absorption near the edge is uncertain. Where that absorption is strong, the index is uncertain too, even at long wavelengths. In a magnet one shift for all transitions is crude, and those within an ion's own shell, which colour many such crystals, are missing.", "The remaining notes are on the crystal's structure and ground state.", "The crystal's relaxation began in space group P312 with 9 atoms in the primitive cell, and didn't keep that symmetry.", "The magnetic order is undecided, since the lowest states are too close to rank with confidence.", "The gap depends on the order: in r²SCAN+U+rVV10 and on the same k-points, another state, with opposed spins and no net moment, has a gap that is 0.14 eV wider."]}, "run_times": {"this_property": ["HSE06 single point with band energies (9 atoms, 36 k-points, bands at 5 k-points, spin-polarised): 22 s on 16 vCPUs (Intel Xeon).", "r²SCAN+U+rVV10 single point with independent-particle optics (9 atoms, 192 k-points, 48-point k-mesh for the optics, 88 bands, k·p interpolation between the k-points, spin-polarised): 42 s on 16 vCPUs (Intel Xeon).", "r²SCAN+U+rVV10 single point with independent-particle optics (9 atoms, 192 k-points, 1 k-point for the optics, 24 empty bands, spin-polarised): 51 s on 16 vCPUs (Intel Xeon).", "Together these used 31 vCPU-minutes."]}}